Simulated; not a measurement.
{"formula": "Sr2CuAg3Sn4", "space_group": "P-4m2", "property": "Mössbauer parameters", "of": {"nucleus": "119Sn"}, "method": {"name": "r²SCAN", "program": "dft", "known_error": "In our tests its isomer shifts missed 27 measured ones by 0.12 mm/s on average, and its splittings were typically a quarter off, and too large for tin(II)."}, "notes": ["The parameters are for atoms at rest. Velocities are for the γ ray of 23.87 keV. The splitting has the sign of eQVzz, for the excited level's tabulated quadrupole moment Q of −132 mb (Stone, IAEA, INDC(NDS)-0833, 2021). A site's number counts its element's sites in the structure's order.", "The isomer shift is against CaSnO₃ or SnO₂, from the density at the nucleus by a straight line that is fitted to the measured shifts of 27 sites. How well it ranks similar crystals hasn't been tested.", "Spin–orbit coupling is left out, which can move the gradients at and beside Sn. In our tests it moved some heavy elements' by next to nothing, and Bi's in Bi₂Se₃ by over half."], "structure": {"cell": {"a": 4.645, "c": 11.491}, "sites": [["Sr", "2g", 0, 0.5, 0.2369], ["Cu", "1a", 0, 0, 0], ["Ag", "1b", 0.5, 0.5, 0], ["Ag", "2g", 0, 0.5, 0.6432], ["Sn", "1c", 0.5, 0.5, 0.5], ["Sn", "1d", 0, 0, 0.5], ["Sn", "2g", 0, 0.5, 0.8792]], "relaxed_in": "r²SCAN", "starting_structure": "a calculated one from the Alexandria database"}, "values": {"sites": {"Sn1": {"isomer_shift_mm_per_s": 2.24, "quadrupole_splitting_mm_per_s": 1.11, "Vzz_1e21_V_per_m2": -13.4, "asymmetry": 0, "Vzz_axis": "along c"}, "Sn2": {"isomer_shift_mm_per_s": 2.24, "quadrupole_splitting_mm_per_s": 1.14, "Vzz_1e21_V_per_m2": -13.8, "asymmetry": 0, "Vzz_axis": "along c"}, "Sn3": {"isomer_shift_mm_per_s": 1.86, "quadrupole_splitting_mm_per_s": -0.2, "Vzz_1e21_V_per_m2": 2.38, "asymmetry": 0.48, "Vzz_axis": "along c (towards a neighbouring Ag)"}}, "mean_isomer_shift_mm_per_s": 2.05}, "ground_state": {"method": "r²SCAN", "program": "dft", "energy_above_hull_meV_per_atom": 39, "magnetic_order": "none"}, "notes_on_the_results": {"notes": ["At Sn3, a coarser mesh of k-points changes the quadrupole splitting by 0.05 mm/s.", "By Löwdin's projections, Sn1's valence shell holds 1.54 s and 2.87 p electrons, of which the p orbital along the axis of Vzz holds 1.13 electrons, and the two across it 0.87 each on average; Sn2's valence shell holds 1.54 s and 2.87 p electrons, of which the p orbital along the axis of Vzz holds 1.13 electrons, and the two across it 0.87 each on average; Sn3's valence shell holds 1.45 s and 3.26 p electrons, of which the p orbital along the axis of Vzz holds 1.05 electrons, and the two across it 1.10 each on average. These counts move charge from anions to cations, so they compare only between sites with like neighbours, and to about 0.03 electron. In our tests such counts followed large changes of a gradient, but not always those of about 10%. In a few test crystals an s electron was worth about +3.6 mm/s of shift, and a p electron −0.4."]}, "run_times": {"this_property": ["r²SCAN single point with electric field gradients, 2 runs (10 atoms): 17 s (768 k-points) and 34 s (1,620 k-points) on 16 vCPUs (AMD EPYC).", "r²SCAN single point (10 atoms, 384 k-points): 45 s on 4 vCPUs (AMD EPYC).", "Together these used 17 vCPU-minutes."]}}